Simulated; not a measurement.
{"series": "(CH3)2NNH2* → CH3N(CH2)NH2* + H* on Ir(111)", "what_changes": "the layer that covers the face", "about": "These values are gathered from the members' own records, and the series may have further members that aren't given here. A pair of members is compared in the methods that have both. The methods disagree on it if two put it in opposite orders, each by more than any stated margin, and it's otherwise too close to tell if one is within that margin. Signs are counted likewise. A percentage is null where the mean size is within the margin. Agreement between methods doesn't show that they're right.", "quantities": [{"quantity": "the top above the free molecule, in eV", "methods_and_checks": ["Plane-wave PAW DFT. rev-vdW-DF2 made the structures and vibrations, from starts that learned potentials proposed, and r²SCAN+rVV10, optB88-vdW and RPBE are single points on those structures. optB88-vdW is close kin to rev-vdW-DF2, so their agreement shows little. RPBE has no dispersion, so it binds large fragments too weakly, to the slab and to each other. A star marks what is adsorbed. Energies are electronic, with no zero-point energy unless they say so. PET-MAD ran with D3 dispersion. A covered cell keeps its whole layer, and no barrier to getting through that is counted. Against 15 barriers of small molecules on Ru, Rh, Ir and NiAl, derived from measurements (three are those of functionals that match molecular beams, one of them RPBE), the mean absolute error was 0.41 eV (46% of the mean size) in rev-vdW-DF2, 0.50 (55%) in r²SCAN+rVV10, 0.35 (39%) in optB88-vdW and 0.16 (18%) in RPBE. On average rev-vdW-DF2 put the 7 from the gas 0.56 eV (77%) too low, the 5 splittings on the surface 0.29 eV (31%) too low and the 3 recombinations 0.28 eV (22%) too high. In rev-vdW-DF2, 29 differences between them of over 0.2 eV (0.87 on average) were 58% off, and 86% had the right sign. So rev-vdW-DF2 missed our pass mark (0.2 eV and 25%, with differences under 50% off and 85% right in sign). RPBE met it. Trends between faces are barely tested. No measured case had a halogen, a precursor or a large ligand, or was on Mo or a silicide. That check is of clean faces. Among spectators only two values were checked, water's binding among O on Ru and CO's barrier to burning among O on Rh (with 0.44 of a layer, against the measured 0.5), and the mean absolute error was 0.18 eV (20% of the mean size) in rev-vdW-DF2, 0.33 (37%) in r²SCAN+rVV10, 0.18 (21%) in optB88-vdW and 0.27 (30%) in RPBE. These are too few for a pass."], "members": [{"member": "none", "rev-vdW-DF2": -1.11, "r²SCAN+rVV10": -1.43, "optB88-vdW": -1.03, "RPBE": 0.22}, {"member": "(Cp)*, 3 in the cell, or 1.9 a nm² (Cp is cyclopentadienyl, C5H5)", "note": "Its own record lists doubts. ", "rev-vdW-DF2": -0.57, "r²SCAN+rVV10": -0.86, "optB88-vdW": -0.53, "RPBE": 0.93}, {"member": "(EtCp)*, 3 in the cell, or 1.9 a nm² (EtCp is ethylcyclopentadienyl, C7H9)", "note": "Its own record lists doubts.", "rev-vdW-DF2": -0.51, "r²SCAN+rVV10": -0.76, "optB88-vdW": -0.5, "RPBE": 0.75}, {"member": "(MeCp)*, 3 in the cell, or 1.9 a nm² (MeCp is methylcyclopentadienyl, C6H7)", "note": "Its own record lists doubts.", "rev-vdW-DF2": -0.53, "r²SCAN+rVV10": -0.82, "optB88-vdW": -0.51, "RPBE": 1.11}, {"member": "hfac*, 3 in the cell, or 1.9 a nm² (hfac is hexafluoroacetylacetonate, C5HO2F6)", "note": "Its own record lists doubts.", "rev-vdW-DF2": -1.38, "r²SCAN+rVV10": -1.85, "optB88-vdW": -1.39, "RPBE": 0.67}, {"member": "Me-amd*, 4 in the cell, or 2.5 a nm² (Me-amd is N,N'-dimethylacetamidinate, C4H9N2)", "note": "Its own record lists doubts.", "rev-vdW-DF2": -0.28, "r²SCAN+rVV10": -0.59, "optB88-vdW": -0.27, "RPBE": 1.65}, {"member": "CH2CHCH2*, 3 in the cell, or 2.9 a nm²", "note": "Its own record lists doubts. ", "rev-vdW-DF2": -0.52, "r²SCAN+rVV10": -0.76, "optB88-vdW": -0.38, "RPBE": 1.53}, {"member": "PF3*, 3 in the cell, or 2.9 a nm²", "note": "Its own record lists doubts.", "rev-vdW-DF2": -1.06, "r²SCAN+rVV10": -1.36, "optB88-vdW": -1.0}, {"member": "acac*, 5 in the cell, or 3.1 a nm² (acac is acetylacetonate, C5H7O2)", "note": "Its own record lists doubts. ", "rev-vdW-DF2": 0.56, "r²SCAN+rVV10": 0.23, "optB88-vdW": 0.6, "RPBE": 2.57}, {"member": "CO*, 8 in the cell, or 7.8 a nm²", "note": "Its own record lists doubts. ", "rev-vdW-DF2": -0.12, "r²SCAN+rVV10": -0.49, "optB88-vdW": 0.09, "RPBE": 2.34}, {"member": "Cl*, 8 in the cell, or 7.8 a nm²", "note": "Its own record lists doubts.", "rev-vdW-DF2": -0.52, "r²SCAN+rVV10": -0.8, "optB88-vdW": -0.46, "RPBE": 1.57}, {"member": "NH*, 8 in the cell, or 7.8 a nm²", "note": "Its own record lists doubts. ", "r²SCAN+rVV10": 0.43, "optB88-vdW": 0.68, "RPBE": 1.83}, {"member": "F*, 12 in the cell, or 11.6 a nm²", "note": "Its own record lists doubts.", "rev-vdW-DF2": -3.57, "r²SCAN+rVV10": -4.15, "optB88-vdW": -3.54, "RPBE": -1.61}]}]}